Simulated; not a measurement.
{"formula": "CuNiS2", "space_group": "I-42d", "property": "optical response and colour of a metal", "method": {"name": "r²SCAN", "program": "dft", "known_error": "In our tests on 21 metals, its reflectance near 633 nm missed the measured one by 4 percentage points in the median, but by 19 to 28 in copper, TiN and AuAl₂, and in an earlier test by 38 in VN."}, "notes": ["The spectrum is that of independent particles, without local fields or spin–orbit coupling. The free electrons' damping isn't calculated, but taken as 0.1 eV. The transitions between bands are smeared by 0.1 eV, and their lifetimes, which would smooth peaks and dips, are left out.", "A reflectance is a flat surface's at normal incidence, and the colour is that of its mirror reflection in daylight. They and ε are means over polarisations. The film is free-standing and has that mean ε, and the sunlight is AM1.5G. The sphere is far smaller than the wavelength, and a value for a range is a mean over photon energy. The dip is the lowest clear local minimum from 390 to 750 nm, and its place is only rough.", "r²SCAN puts the filled d bands of Cu too high, so any transitions from them begin too low, in a true metal by some tenths of an eV. These are the figures of the magnetic order that is given, and can change much with that order. The plasma energy and colour can be far off if the moments are false.", "The lowest plasmon is taken as the first energy at which ε₁ rises through zero with an ε₂ under 2, or under 5 if that zero is sharp. The strongest peak of energy loss can lie far higher.", "The remaining notes are on the crystal's structure and ground state.", "Without a U, r²SCAN can turn an insulating sulfide or selenide with moments into a metal, as r²SCAN did GaV₄S₈ in our tests, though most such metals had no gap in HSE06 either.", "r²SCAN can give a metal moments that are too large, or that the real one lacks, and can choose the wrong order."], "caution": "The crystal's structure or ground state is in some doubt; see the notes after the results.", "values": {"unscreened_plasma_energy_of_free_electrons_eV": 1.98, "least_unscreened_plasma_energy_over_polarisations_eV": 1.67, "polarisation_of_plasmon_and_onset": "across c", "lowest_plasmon_eV": 3.4, "interband_onset_eV": null, "width_of_clear_window_above_plasmon_eV": 0.0, "reflectance_percent": {"450 nm": 27, "550 nm": 63, "633 nm": 73, "650 nm": 74}, "permittivity_at_633_nm": {"ε1": -7.8, "ε2": 4.7}, "dip_in_reflectance": {"wavelength_nm": 420, "reflectance_percent": 25}, "interband_ε2": {"0.5 eV": 62, "0.75 eV": 95, "1 eV": 49, "1.25 eV": 23, "1.5 eV": 11, "2 eV": 4.3, "3 eV": 3.6, "5 eV": 2.1}, "plasmonic_quality_−ε1/ε2_at_633_nm": 1.7, "colour_CIELAB": {"L*": 83, "a*": -2, "b*": 38, "C*": 38}, "sunlight_absorbed_by_an_opaque_piece_percent": 35, "daylight_through_a_10_nm_film_percent": 67, "width_of_hyperbolic_range_eV": 0.0, "absorption_of_a_small_sphere_in_water_um2_per_um3": {"400 to 700 nm": 50, "700 to 1350 nm": 4.6}, "mean_interband_ε2_from_800_to_2500_nm": 50}, "structure": {"cell": {"a": 5.188, "c": 10.032}, "sites": [["Cu", "4a", 0, 0, 0], ["Ni", "4b", 0, 0, 0.5], ["S", "8d", 0.2616, 0.25, 0.125]], "relaxed_in": "r²SCAN", "starting_structure": "a calculated one from the Alexandria database"}, "ground_state": {"method": "r²SCAN", "program": "dft", "energy_above_hull_meV_per_atom": 29, "magnetic_order": "antiferromagnetic"}, "notes_on_the_results": {"notes": ["The free electrons' plasma energy is 1.98 eV (2.1 across c and 1.7 along c). The plasmon is given for light polarised across c, where the crystal conducts best. That polarisation's ε₁ first rises through zero at 0.29 eV, but with an ε₂ of 65 that is too damped to count as a plasmon. The lowest zero that is sharp, or has little loss, is the plasmon at 3.40 eV. By axis, the lowest plasmons are: 3.40 eV (a zero at 0.29 eV is too damped) across c and 3.59 eV (a zero at 0.14 eV is too damped) along c.", "Up to 8 eV, the mean ε₂ of the transitions between bands has local peaks of 96 at 0.7 eV, 3.6 at 3.0 eV and 8.1 at 6.3 eV. For light polarised across c, the ε₂ of the transitions between bands is already over 1 at 0.3 eV, the lowest energy that is looked at, so no onset is given. But it falls under 1 higher up. Counting only energies below 5 eV, it stays there longest from 3.71 eV, and that stretch ends at 4.10 eV. It is over 1 at the plasmon, so no clear window, in which it would stay under 1, opens there.", "At 633 nm, depending on the polarisation, it reflects 74% across c and 71% along c, a contrast of 3 points.", "Between 0.5 and 5 eV, a small sphere of it in water absorbs with its most prominent peak at 2.38 eV, where its cross-section for each volume is 92 μm² per μm³ and ε is −3.5 + 2.7i for the polarisation that absorbs most. The sphere's plasmon needs ε₁ near −3.5 and a small ε₂.", "From 2.77 eV to 3.09 eV, ε₁ is negative for one polarisation and positive for another, and that is the widest of several such stretches. But to count as hyperbolic it has to be larger in size than ε₂ in both, and no such range is 0.05 eV wide. Within that stretch it comes nearest at 2.92 eV, where ε is 0.41 + 3.3i across c and −0.52 + 3.7i along c.", "The remaining notes are on the crystal's structure and ground state.", "Another structure of this formula, one from Alexandria in space group Cmc2_1, lies 9 meV per atom below the crystal."]}, "run_times": {"this_property": ["r²SCAN single point with independent-particle optics (8 atoms, 10×10×10 k-mesh, 101 bands, k·p interpolation between the k-points, spin-polarised): 2.6 min on 16 vCPUs (Intel Xeon)."]}}